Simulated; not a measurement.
{"formula": "SrCuScS3", "space_group": "Cmcm", "property": "point defect", "of": {"defect": "Cu on Sr's site"}, "method": {"name": "HSE06 supercell at one k-point, with the atoms held where r²SCAN left them after a search in PBEsol, and corrected for its size", "program": "VASP 6.6.1, with our DFT code for the band gap and the permittivities, and pydefect 0.10.1 for the correction"}, "notes": ["Charges from +1 to −3 were calculated, in a supercell of 60 atoms whose images lie 9.7 Å apart. There, at one mean-value k-point, away from Γ, VASP relaxed 17 defect structures with PBEsol, and then, with r²SCAN, the best at each charge that the defect held. A relaxation stops, often at its first step in the second functional, once it is predicted to gain under 4 meV more in the first or 8 meV in the second, and that gain is counted. One that runs out of steps may have up to 50 meV left. The size correction (after Kumagai and Oba) uses a static permittivity of 13 to 21 by axis.", "Where Cu has a partly filled d or f shell, its levels are less sure, since its structures and spins come from semilocal functionals, and a hybrid too can misplace such a shell.", "A shallow level's depth isn't the hybrid's own, since the model takes its mass and permittivity from the study in r²SCAN.", "The remaining notes are on the crystal's structure and ground state.", "r²SCAN puts Cu's and Ag's filled d levels too high, so such a compound's gap is typically 0.6 to 1.1 eV too narrow, and can close."], "caution": "Some of these results are doubtful; see the notes after them.", "values": {"host_band_gap_eV": 1.89, "stable_charges": [0, -1], "transition_levels": [{"charges": "0/-1", "above_valence_band_eV": 0.03, "below_conduction_band_eV": 1.86, "kind": "shallow acceptor"}]}, "structure": {"cell": {"a": 3.827, "b": 12.906, "c": 9.744}, "sites": [["Sr", "4c", 0, 0.2522, 0.25], ["Cu", "4c", 0, 0.5292, 0.25], ["Sc", "4a", 0, 0, 0], ["S", "4c", 0, 0.9275, 0.25], ["S", "8f", 0, 0.3679, 0.5587]], "relaxed_in": "r²SCAN", "starting_structure": "a calculated one, made by putting other elements into a structure from the Materials Project or the Crystallography Open Database and relaxing it with the learned potential PET-OMat"}, "ground_state": {"method": "r²SCAN", "program": "our DFT code", "energy_above_hull_meV_per_atom": 0, "magnetic_order": "none"}, "notes_on_the_results": {"notes": ["VASP then ran HSE06 on two of the defect's structures and on the perfect cell, with the atoms held. Those are the states that were stable in r²SCAN or might become so, with any other spin that lay lowest in PBEsol but that neither of the two could hold, and the hybrid hasn't tested any other charge. The valence-band top is the perfect cell's highest level, moved by r²SCAN's step from its k-point to the true top, and the gap of 1.9 eV is HSE06's by our DFT code.", "As the Fermi level rises through the gap, the defect's charge goes from 0 to −1. (0/−1) is shallow: no deeper state of its hole was found, and a hydrogen-like model with a calculated band mass of 0.68 free-electron masses binds it by roughly 0.031 eV. No positive state was found to be stable in the gap.", "Counting from the valence-band top, the study from r²SCAN's energies, in the same gap, has (0/−1) shallow, about 0.031 eV from the valence-band top by a hydrogen-like model.", "At a charge of −1, it has 3 S at 2.20 to 2.24 Å, where Sr had 8 S at 2.96 to 3.36 Å and 3 Cu at 3.46 to 3.57 Å (of which 3 Cu are now 3.75 to 4.65 Å away and 5 S are now 4.01 to 4.99 Å away), and lies 2.2 Å off the site.", "In HSE06 some of the charge is in a band at a charge of 0, so that state is left out.", "These further numbers aren't settled. A state at a charge of 0 isn't counted, since some of the charge is in a band. If it is counted, then by HSE06's own states, at 0 and −1, (0/−1) lies 0.03 eV above the valence-band top. The energy of so spread a hole depends on the cell. At its one k-point, the perfect crystal's highest filled level lies 0.21 eV below the valence-band top, and the hole gains up to 0.11 eV by exchange with itself.", "At a charge of −1 it has moved so far that it is really an interstitial beside a vacancy. Only the nearest neighbours are listed, so longer bonds may be left out."], "on_the_method": {"known_error": "This sort of defect wasn't checked systematically, but donors' levels deeper than 0.1 eV were 0.3 eV from measured ones on average, and anion vacancies' 0.5 eV."}}, "run_times": {"this_property": ["Our DFT code, r²SCAN single point (12 atoms, 48 k-points): 9 s on 4 vCPUs (Intel Xeon).", "Our DFT code, HSE06 single point with band energies (12 atoms, 96 k-points, bands at 1 k-point): 73 s on 16 vCPUs (AMD EPYC).", "Our DFT code, r²SCAN single point with band energies (12 atoms, 96 k-points, bands at 4 k-points): 16 s on 4 vCPUs (Intel Xeon).", "Our DFT code, r²SCAN DFPT Γ-point phonons, permittivity and Born charges with their ground state (12 atoms, 96 k-points, further k-points of its own for the field's response): 53 s on 16 vCPUs (AMD EPYC).", "pydefect, finite-size charge corrections, 18 runs: 2 to 4 s each on 4 vCPUs, summing to 47 s.", "Its runs, timed or not, include those on the perfect crystal, and the semilocal search for the defect's structures."]}}